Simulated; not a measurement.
{"material": "amorphous SiO₂/largely crystalline HfO₂ with an oxide layer of 75% Sc and 25% Mo", "family": "dipole layers between amorphous silica and largely crystalline hafnia", "design": {"dopant": "Sc", "codopant": "Mo", "share": 25}, "added_cations_1e14_per_cm2": {"Mo": 1.81, "Sc": 5.44}, "method": "Learned potentials made this structure. NEP89 quenched the two films, and PET-MAD relaxed them, and then, with every mass set to 25 u, melted the middle of the stack at 5000 K, held it at 3200 K for 4.5 ps, cooled it to 1400 K in 9 ps and then to 100 K, and relaxed it. r²SCAN at 500 eV (PAW, Γ point, dipole correction) then relaxed it for up to 12 steps, towards 0.12 eV/Å. Atoms tagged 0 stayed where the potentials put them, and those tagged 2 moved as one body. The undoped stacks' and crystalline oxides' values were calculated beforehand in the DFT code, with the same PAW files. A threshold shift is the vacuum step of a blank, which is the same stack with a layer of HfO₂, less this stack's.", "check_against_measurements": "This method missed its check: for six elements, differences between mean shifts were 0.32 V off, where 0.25 was allowed and predicting no change gives 0.44. That supports a large change's direction, and not its size. The other quantities are unchecked. No measured shift was compared for Mo. Measured with Sc alone, in other stacks: −0.05 V for a whole film of its oxide, with fixed charge taken out (Adachi et al., ECS Transactions 11(4), 157, 2007).", "limits": "There is no silicon channel, gate metal or fixed charge, and the layer was put at the interface by hand. The potentials have no explicit long-range electrostatics. PET-MAD's energies favour large dipoles more than r²SCAN's do, so it probably exaggerates differences between layers. The slab's free faces can set its gap. The melt's height is fixed by an assumed volume for each oxide, which the added thickness mostly repeats.", "note": "This is one small glass. Its step scatters from glass to glass by 0.6 to 1.2 V, depending on the layer, so only the mean of many is a prediction. A state's shares are as the DFT code divides it among the atoms, and another division would give other shares.", "zero_of_the_shifts": "The blank only adds HfO₂ to HfO₂, which should shift nothing, yet its vacuum step lies 0.26 ± 0.05 V from that of the stack with no layer, for an unknown cause. So the zero of these shifts is unsure by about that much, and those from the blank were mostly more negative than the measured ones. This layer's mean shift is negative from the blank and positive from the stack with no layer, so the calculation doesn't show which way it moves a threshold.", "threshold_shift_of_all_cells_V": {"mean": -0.052, "standard_error": 0.078, "cells": 125, "mean_from_the_stack_with_no_layer": 0.204}, "r2SCAN": {"vacuum_step_hafnia_less_silica_eV": -2.161, "slab_gap_eV": 2.456, "highest_filled_state_shares": {"O": 0.95, "Si": 0.03, "Hf": 0.0, "Mo": 0.0, "Sc": 0.01}, "lowest_empty_state_shares": {"O": 0.38, "Si": 0.01, "Hf": 0.02, "Mo": 0.57, "Sc": 0.02}, "threshold_shift_V": 0.384, "largest_force_left_eV_per_angstrom": 0.032, "dopants": {"Mo": {"effective_coordination_number": 3.95, "oxygen_bond_angstrom": 1.787, "share_of_its_oxygens_on_Si": 0.11, "share_of_its_oxygens_on_Hf": 0.67}, "Sc": {"effective_coordination_number": 5.14, "oxygen_bond_angstrom": 2.084, "share_of_its_oxygens_on_Si": 0.43, "share_of_its_oxygens_on_Hf": 0.61}}, "Si_O_Si_bridges": 41, "oxygens_on_one_Si": 14, "O_O_bonds": 0}, "structure_from_the_learned_potentials": {"cell_angstrom": [10.5, 10.5, 30.0], "elements": "O O Si O Si Si Si O O O O Si O O O O O O O Si O Si O Si O Si Si O O Si O Si O O O O O Si O O Si O Si Si O O Si O O O O Si Si O O O Si O Si O O O O O O O O Si O Si Si O O O O O Hf O O Hf Hf Hf O O Hf O O O O O Hf O O Hf Hf Hf Hf O O O O O Hf O Hf O O O Hf O O O O O O O Hf Hf Hf Hf Hf O Hf Hf O O O O O O Hf O O Hf O O O Hf O O Hf O O O O Mo O O O Sc O O O Sc Sc Sc O O O Sc O Sc O Mo O O O", "tags": "10101110010010010110101010010010010000111011101000000100111001110110001011212111111121122221121212111121122121122222111111212111111121111221111111111111111111111111111", "positions_angstrom": [[3.568, 1.269, 10.235], [4.858, 1.587, 7.874], [4.831, 6.68, 9.739], [4.294, 5.002, 6.952], [0.555, 3.833, 11.47], [6.317, 3.112, 12.075], [6.679, 2.131, 14.749], [9.667, 4.363, 6.356], [8.791, 8.791, 8.5], [3.258, 1.181, 12.985], [9.619, 6.216, 8.02], [8.195, 3.984, 6.977], [3.806, 5.824, 10.633], [8.882, 0.385, 5.405], [7.023, 5.058, 6.621], [10.184, 3.89, 10.1], [2.601, 3.229, 6.14], [4.04, 9.646, 11.812], [0.167, 2.282, 11.882], [2.325, 1.642, 6.241], [3.178, 5.36, 13.282], [7.65, 1.052, 6.251], [5.232, 7.572, 17.582], [9.894, 7.629, 8.756], [7.286, 0.746, 14.275], [5.708, 5.776, 7.209], [1.197, 8.036, 6.48], [0.019, 5.267, 12.154], [0.794, 8.129, 8.078], [0.125, 5.529, 6.926], [5.606, 7.692, 10.713], [8.999, 10.402, 8.506], [2.305, 1.253, 7.844], [7.117, 2.857, 16.13], [0.942, 1.291, 5.499], [7.701, 0.554, 7.803], [5.988, 5.991, 8.797], [3.509, 1.893, 8.751], [6.48, 9.342, 12.531], [8.91, 7.429, 12.674], [3.514, 4.758, 11.82], [0.524, 9.231, 5.628], [5.212, 8.469, 12.042], [3.003, 0.457, 11.536], [7.531, 3.366, 11.043], [8.339, 3.732, 8.574], [0.257, 3.515, 15.356], [3.242, 3.494, 8.761], [4.696, 9.592, 7.317], [5.389, 7.23, 6.547], [7.774, 2.646, 6.198], [4.857, 0.524, 6.616], [4.173, 8.086, 7.225], [8.365, 5.69, 10.656], [3.883, 7.493, 8.719], [3.593, 0.827, 5.632], [8.576, 4.183, 10.092], [1.499, 3.437, 14.289], [9.514, 6.484, 11.535], [1.544, 5.079, 7.586], [6.196, 0.616, 5.718], [9.682, 10.43, 12.521], [5.926, 1.576, 11.995], [10.203, 7.395, 10.338], [0.556, 6.672, 5.86], [9.493, 0.492, 9.979], [2.182, 3.902, 11.389], [10.387, 0.167, 5.985], [2.803, 8.039, 6.364], [2.924, 4.26, 7.356], [10.418, 0.728, 11.358], [10.269, 0.291, 7.596], [4.958, 2.706, 21.323], [8.411, 1.09, 21.766], [6.029, 4.462, 22.771], [9.383, 3.793, 14.632], [1.754, 6.209, 23.748], [4.953, 6.218, 21.322], [3.461, 4.185, 15.973], [5.128, 7.408, 15.27], [8.833, 7.821, 19.758], [6.424, 9.504, 17.469], [1.461, 0.12, 11.198], [8.412, 7.843, 21.799], [9.44, 0.96, 23.526], [7.856, 9.683, 20.22], [9.963, 6.168, 19.185], [6.028, 0.962, 22.778], [8.226, 2.71, 23.872], [3.084, 7.96, 23.709], [6.917, 6.215, 22.153], [2.496, 1.042, 16.195], [2.961, 8.053, 19.924], [1.755, 9.706, 23.752], [4.018, 7.956, 21.852], [6.918, 2.711, 22.153], [1.284, 2.674, 20.148], [8.224, 6.204, 23.868], [0.714, 6.997, 14.742], [0.491, 4.48, 20.6], [0.792, 4.706, 16.3], [5.805, 9.253, 15.604], [9.441, 4.46, 23.513], [6.325, 5.943, 15.802], [3.388, 0.966, 18.058], [3.08, 0.958, 23.699], [0.003, 2.702, 22.81], [8.677, 8.725, 15.256], [6.918, 9.712, 22.156], [8.413, 4.436, 21.75], [2.452, 6.293, 21.851], [8.223, 9.706, 23.879], [0.002, 6.208, 22.812], [0.002, 9.706, 22.821], [6.027, 7.962, 22.78], [0.715, 4.455, 24.586], [4.002, 4.462, 21.838], [4.039, 0.966, 21.894], [6.581, 2.924, 18.128], [9.02, 4.494, 19.759], [3.452, 4.274, 18.0], [7.386, 2.706, 20.034], [9.44, 7.96, 23.522], [1.44, 6.218, 19.98], [3.082, 4.462, 23.698], [2.461, 6.114, 18.225], [0.332, 8.15, 20.313], [2.537, 9.696, 21.918], [0.306, 0.765, 20.381], [2.971, 0.91, 20.054], [2.211, 5.53, 15.017], [5.003, 9.713, 21.301], [0.714, 0.96, 24.595], [8.746, 1.01, 19.666], [0.076, 2.043, 16.128], [7.728, 8.068, 18.061], [2.954, 4.405, 20.061], [1.754, 2.707, 23.746], [0.713, 7.955, 24.593], [7.49, 6.227, 20.06], [1.536, 9.709, 20.144], [5.378, 4.701, 18.423], [7.928, 4.465, 17.97], [2.47, 2.644, 21.901], [0.092, 8.009, 17.363], [9.909, 7.55, 15.842], [4.598, 9.91, 18.138], [0.452, 9.849, 15.434], [1.864, 9.922, 18.065], [7.833, 4.646, 15.356], [6.844, 3.413, 13.666], [5.074, 1.824, 14.832], [9.82, 0.163, 17.934], [3.125, 2.326, 14.72], [8.374, 9.313, 13.306], [6.7, 6.182, 17.939], [3.248, 7.154, 15.851], [8.901, 6.149, 16.19], [2.079, 2.679, 18.316], [5.351, 0.372, 13.326], [4.823, 7.57, 13.316], [3.32, 7.979, 17.876], [7.196, 0.867, 18.131], [0.621, 0.41, 16.725], [9.844, 2.723, 19.228], [4.94, 3.959, 11.899], [4.671, 2.416, 17.84]]}, "structure_after_r2SCAN": {"cell_angstrom": [10.5, 10.5, 30.0], "elements": "O O Si O Si Si Si O O O O Si O O O O O O O Si O Si O Si O Si Si O O Si O Si O O O O O Si O O Si O Si Si O O Si O O O O Si Si O O O Si O Si O O O O O O O O Si O Si Si O O O O O Hf O O Hf Hf Hf O O Hf O O O O O Hf O O Hf Hf Hf Hf O O O O O Hf O Hf O O O Hf O O O O O O O Hf Hf Hf Hf Hf O Hf Hf O O O O O O Hf O O Hf O O O Hf O O Hf O O O O Mo O O O Sc O O O Sc Sc Sc O O O Sc O Sc O Mo O O O", "tags": "10101110010010010110101010010010010000111011101000000100111001110110001011212111111121122221121212111121122121122222111111212111111121111221111111111111111111111111111", "positions_angstrom": [[3.573, 1.272, 10.231], [4.858, 1.587, 7.874], [4.871, 6.716, 9.707], [4.294, 5.002, 6.952], [0.545, 3.842, 11.469], [6.219, 2.989, 11.976], [6.699, 2.084, 14.601], [9.667, 4.363, 6.356], [8.791, 8.791, 8.5], [3.257, 1.09, 12.952], [9.619, 6.216, 8.02], [8.195, 3.984, 6.977], [3.923, 5.869, 10.673], [8.882, 0.385, 5.405], [7.023, 5.058, 6.621], [10.113, 3.885, 10.145], [2.601, 3.229, 6.14], [4.046, 9.597, 11.732], [0.228, 2.264, 11.847], [2.325, 1.642, 6.241], [3.167, 5.387, 13.234], [7.65, 1.052, 6.251], [5.4, 7.496, 17.119], [9.894, 7.629, 8.756], [7.308, 0.644, 14.317], [5.708, 5.776, 7.209], [1.197, 8.036, 6.48], [0.04, 5.287, 12.171], [0.794, 8.129, 8.078], [0.125, 5.529, 6.926], [5.727, 7.824, 10.486], [8.999, 10.402, 8.506], [2.305, 1.253, 7.844], [7.217, 2.867, 15.91], [0.942, 1.291, 5.499], [7.701, 0.554, 7.803], [5.988, 5.991, 8.797], [3.509, 1.893, 8.751], [6.523, 9.365, 12.401], [8.922, 7.422, 12.742], [3.498, 4.77, 11.774], [0.524, 9.231, 5.628], [5.293, 8.494, 11.847], [3.013, 0.406, 11.486], [7.379, 3.302, 10.908], [8.339, 3.732, 8.574], [0.245, 3.386, 15.051], [3.242, 3.494, 8.761], [4.696, 9.592, 7.317], [5.389, 7.23, 6.547], [7.774, 2.646, 6.198], [4.857, 0.524, 6.616], [4.173, 8.086, 7.225], [8.314, 5.635, 10.779], [3.883, 7.493, 8.719], [3.593, 0.827, 5.632], [8.508, 4.164, 10.103], [1.531, 3.428, 14.045], [9.498, 6.475, 11.568], [1.544, 5.079, 7.586], [6.196, 0.616, 5.718], [9.701, 10.446, 12.518], [5.898, 1.446, 12.056], [10.144, 7.377, 10.348], [0.556, 6.672, 5.86], [9.495, 0.488, 9.979], [2.157, 3.98, 11.289], [10.387, 0.167, 5.985], [2.803, 8.039, 6.364], [2.924, 4.26, 7.356], [10.442, 0.716, 11.332], [10.269, 0.291, 7.596], [5.166, 2.61, 21.032], [8.627, 1.025, 21.487], [6.241, 4.365, 22.479], [9.395, 3.653, 14.283], [1.966, 6.111, 23.456], [5.166, 6.119, 21.037], [3.444, 4.161, 15.781], [5.099, 7.235, 14.93], [9.03, 7.743, 19.44], [6.707, 9.476, 16.859], [1.466, 0.071, 11.162], [8.636, 7.731, 21.507], [9.651, 0.863, 23.234], [8.131, 9.607, 19.993], [10.167, 6.067, 18.938], [6.239, 0.865, 22.486], [8.437, 2.612, 23.58], [3.296, 7.863, 23.417], [7.129, 6.117, 21.861], [2.597, 0.971, 15.936], [3.204, 7.965, 19.631], [1.966, 9.609, 23.459], [4.232, 7.861, 21.562], [7.13, 2.614, 21.861], [1.468, 2.568, 19.873], [8.435, 6.107, 23.576], [0.608, 7.012, 14.764], [0.699, 4.38, 20.332], [0.676, 4.562, 16.066], [5.675, 9.154, 15.1], [9.653, 4.363, 23.221], [6.34, 5.788, 15.432], [3.604, 0.85, 17.763], [3.292, 0.861, 23.407], [0.215, 2.605, 22.517], [8.477, 8.85, 15.323], [7.13, 9.615, 21.864], [8.612, 4.346, 21.465], [2.669, 6.203, 21.572], [8.435, 9.609, 23.586], [0.214, 6.11, 22.52], [0.213, 9.609, 22.529], [6.239, 7.865, 22.488], [0.926, 4.358, 24.293], [4.22, 4.368, 21.564], [4.253, 0.864, 21.603], [6.754, 2.856, 17.891], [9.214, 4.411, 19.478], [3.649, 4.181, 17.796], [7.575, 2.595, 19.764], [9.651, 7.863, 23.229], [1.626, 6.131, 19.721], [3.294, 4.365, 23.405], [2.597, 6.025, 17.943], [0.556, 8.046, 20.062], [2.753, 9.596, 21.631], [0.524, 0.658, 20.109], [3.219, 0.766, 19.746], [2.122, 5.502, 14.928], [5.225, 9.614, 21.006], [0.926, 0.863, 24.303], [8.936, 0.922, 19.379], [0.139, 1.873, 15.735], [7.764, 8.073, 17.851], [3.159, 4.325, 19.802], [1.965, 2.61, 23.454], [0.925, 7.857, 24.301], [7.691, 6.156, 19.76], [1.752, 9.604, 19.856], [5.57, 4.664, 18.138], [8.102, 4.385, 17.73], [2.683, 2.529, 21.609], [-0.097, 7.99, 17.368], [9.796, 7.624, 15.792], [4.901, 9.895, 17.653], [0.508, 9.621, 15.265], [2.079, 9.783, 17.767], [7.902, 4.607, 15.029], [6.835, 3.342, 13.512], [5.105, 1.776, 14.778], [10.064, 0.117, 17.696], [3.182, 2.377, 14.533], [8.344, 9.359, 13.263], [6.874, 6.132, 17.591], [3.235, 7.131, 15.609], [8.788, 6.194, 16.029], [2.256, 2.576, 18.056], [5.277, 0.192, 13.405], [4.915, 7.433, 12.981], [3.533, 7.915, 17.579], [7.429, 0.779, 17.796], [0.793, 0.32, 16.43], [10.037, 2.632, 18.978], [4.818, 3.814, 11.886], [4.837, 2.363, 17.641]]}, "run_times": ["melt and quench of 2 cells with the learned potential PET-MAD, 64 runs (167 atoms): 2,486 to 5,265 s each on 4 vCPUs (AMD EPYC, Intel Xeon).", "r²SCAN relaxation, 127 runs (167 atoms): 100 to 968 s each on 16 vCPUs (AMD EPYC, Intel Xeon).", "HSE06 single point, 4 runs (167 atoms): 435 to 449 s each on 16 vCPUs (AMD EPYC)."]}